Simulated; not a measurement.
{"formula": "FrCuUTe3", "space_group": "Cmcm", "property": "band gap", "method": {"name": "HSE06, without phonons or spin–orbit coupling", "program": "dft", "known_error": "We have no test on such magnets, and in our tests on four magnetic dioxides of actinides HSE06 missed the measured gap by 0.3 eV on average."}, "notes": ["Whether the gap is direct is judged in the zone of the magnetic cell, which is twice as large as the crystal's primitive cell and folds its bands.", "Spin–orbit coupling, which is left out, splits a partly filled f shell, and may change this gap markedly.", "The remaining notes are on the crystal's structure and ground state.", "Nearly all the compounds of Fr from which the hull is built are copies of like elements' compounds, so a missing competing phase is likelier than usual.", "A partly filled 5f shell has several states in r²SCAN, and a calculation can end in one that is up to 0.1 eV per atom above the lowest, with another gap and another ranking of the magnetic orders.", "The ground state's moments on uranium are the spins alone, without the orbital moments that spin–orbit coupling brings. The real moments on uranium, and their order, may be quite different, or they may vanish.", "r²SCAN+rVV10 can choose the wrong magnetic order, or give one to a crystal that really has none."], "caution": "The crystal's structure or ground state is in some doubt; see the notes after the results.", "structure": {"cell": {"a": 4.342, "b": 17.133, "c": 11.471}, "sites": [["Fr", "4c", 0, 0.259, 0.25], ["Cu", "4c", 0, 0.5345, 0.25], ["U", "4a", 0, 0, 0], ["Te", "4c", 0, 0.9445, 0.25], ["Te", "8f", 0, 0.3796, 0.562]], "relaxed_in": "r²SCAN+rVV10", "starting_structure": "a guess, made by putting other elements into another crystal's structure, with its cell estimated from like compounds, by learned potentials and a fit to DFT's volumes"}, "values": {"band_gap_eV": 1.59, "gap_type": "indirect", "least_direct_gap_eV": 1.76, "band_gap_with_spin_orbit_eV": null}, "ground_state": {"method": "r²SCAN+rVV10", "program": "dft", "energy_above_hull_meV_per_atom": 0, "band_gap_eV": 0.54, "band_gap_with_spin_orbit_eV": 0.44, "magnetic_order": "antiferromagnetic"}, "notes_on_the_results": {"notes": ["HSE06 with spin–orbit coupling isn't set up here for magnets. The change that the coupling makes in r²SCAN+rVV10 would leave a gap of 1.49 eV, but what it does to this partly filled shell there needn't hold in HSE06.", "The remaining notes are on the crystal's structure and ground state.", "The ground state's band edges weren't searched for again with spin–orbit coupling, so its gap with that may be too wide."]}, "run_times": {"this_property": ["HSE06 single point with band energies, with its SCF unconverged, 2 runs (24 atoms, 6 k-points, bands at 2 k-points, spin-polarised): 3.9 to 5.2 min each on 32 vCPUs (Intel Xeon).", "PBEsol+U single point, 2 runs (24 atoms, 4 k-points, spin-polarised): 91 s to 20 min each on 4 vCPUs (Intel Xeon).", "PBEsol+U search for the lowest filling of the orbitals (24 atoms, 4 k-points, spin-polarised, light settings): 6.3 min on 16 vCPUs (Intel Xeon).", "HSE06 single point with band energies (24 atoms, 6 k-points, bands at 2 k-points, spin-polarised): 45 min on 32 vCPUs (Intel Xeon).", "Together these used 32 vCPU-hours."]}}